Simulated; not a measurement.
{"material": "amorphous B₀.₇Hf₀.₃O₁.₆₅ on GaN", "family": "amorphous insulators on GaN and silicon carbide", "design": {"channel": "GaN", "host": "B", "guest": "Hf", "share": 0.3, "nitrogen": 0}, "what": "one cell of amorphous B₀.₇Hf₀.₃O₁.₆₅", "formula": "Hf13B30O71", "method": "Quenched from the melt with the learned potential PET-MAD, which also gave the vibrations, and relaxed with its cell in r²SCAN (our DFT code). The gap with vibrations is from one snapshot, so its difference from the gap at rest is noisy. A gap is at Γ. It passes over one filled level for every 20 anions, and up to as many empty ones that are spread over fewer than ten atoms. The optical permittivity is from r²SCAN in VASP.", "check_against_measurements": {"summary": "Barriers for holes were compared with 18 photoemission values from three groups, mostly of simple oxides on GaN. A change of insulator within one group's values was 0.63 eV off, against 1.03 eV for predicting no change, but among the metal oxides alone it was hardly better than predicting no change. Barriers for electrons failed the same check (1.6 eV off, no better than no change), and oxynitrides, the interface's own dipole and the other properties are unchecked.", "properties": {"barrier for holes": {"bar": "missed, with an error in a change of 0.63 eV, where 0.5 was allowed and predicting no change gives 1.03", "least_change_taken_as_resolved": "0.65 eV"}}, "failed": {"barrier for electrons": "an error in a change of 1.63 eV, against a bar of 0.50 and 1.60 for predicting no change"}}, "caveats": ["The hybrid's gaps of these glasses can miss those of real films by about 2 eV either way. Silica's is 9.9 eV against a measured 8.9 (Afanas'ev and Stesmans, 2000), and MgO's barriers on GaN are 2.3 eV for holes and 0.1 for electrons, against a measured 1.2 and 2.8 (Supardan and colleagues, 2019)."], "caution": "Some of these results are doubtful; see the notes after them.", "quench_ps": 14.7, "partly_crystallised": false, "density_g_cm3": 4.112, "optical_permittivity_zz": 2.653, "gap_ev": {"r2scan": 5.306, "hse06": 6.499, "dielectric_dependent_pbe0": 8.554, "dielectric_dependent_pbe0_with_vibrations": 8.45}, "cations": {"B": {"anions_around": 3.067, "median_bond_angstrom": 1.373}, "Hf": {"anions_around": 6.0, "median_bond_angstrom": 2.097}}, "largest_force_left_ev_angstrom": 0.042, "structure_from_learned_potential": {"lattice_angstrom": [[11.655, 0.0, 0.0], [0.0, 11.655, 0.0], [0.0, 0.0, 11.655]], "sites_fractional": [["Hf", 0.938, 0.5615, 0.5538], ["B", 0.7083, 0.6033, 0.2363], ["B", 0.5157, 0.7725, 0.6405], ["B", 0.2547, 0.3521, 0.2053], ["B", 0.2735, 0.8108, 0.8579], ["O", 0.4369, 0.1833, 0.6859], ["O", 0.3342, 0.3699, 0.1207], ["O", 0.4362, 0.5931, 0.0503], ["B", 0.883, 0.698, 0.1262], ["O", 0.1916, 0.8118, 0.5083], ["O", 0.963, 0.3334, 0.7817], ["O", 0.2659, 0.2285, 0.4835], ["B", 0.324, 0.206, 0.6904], ["O", 0.614, 0.3251, 0.7706], ["O", 0.2005, 0.3124, 0.9774], ["O", 0.2645, 0.3082, 0.6703], ["O", 0.5442, 0.026, 0.8373], ["O", 0.6629, 0.901, 0.214], ["O", 0.2846, 0.6153, 0.2392], ["B", 0.0722, 0.757, 0.2119], ["O", 0.1566, 0.8084, 0.8648], ["B", 0.8118, 0.2645, 0.246], ["B", 0.7575, 0.7184, 0.4028], ["B", 0.9255, 0.5893, 0.9436], ["O", 0.8366, 0.9785, 0.2725], ["O", 0.9129, 0.4195, 0.4816], ["Hf", 0.9371, 0.4318, 0.1866], ["O", 0.262, 0.1038, 0.7153], ["O", 0.221, 0.0558, 0.2015], ["B", 0.118, 0.3252, 0.0626], ["O", 0.1892, 0.4191, 0.5238], ["Hf", 0.6415, 0.3764, 0.2098], ["B", 0.5058, 0.3585, 0.9823], ["O", 0.179, 0.9616, 0.3767], ["O", 0.1516, 0.3051, 0.1764], ["O", 0.7653, 0.6933, 0.1719], ["O", 0.7138, 0.249, 0.3077], ["Hf", 0.4746, 0.6254, 0.8645], ["O", 0.0286, 0.0284, 0.2559], ["Hf", 0.3001, 0.7076, 0.104], ["O", 0.1129, 0.9763, 0.7608], ["B", 0.6067, 0.428, 0.8155], ["O", 0.3318, 0.8991, 0.8125], ["B", 0.9297, 0.0312, 0.3239], ["B", 0.9665, 0.4504, 0.7856], ["O", 0.2368, 0.6651, 0.6443], ["O", 0.6322, 0.5329, 0.7649], ["O", 0.4456, 0.4073, 0.5504], ["O", 0.5274, 0.9181, 0.0147], ["B", 0.1614, 0.8491, 0.4005], ["B", 0.4357, 0.9379, 0.0906], ["O", 0.6481, 0.4714, 0.5685], ["O", 0.1375, 0.7591, 0.1151], ["O", 0.7044, 0.939, 0.9352], ["O", 0.6024, 0.688, 0.0064], ["O", 0.6683, 0.6436, 0.3514], ["B", 0.0165, 0.2502, 0.7202], ["Hf", 0.4088, 0.2761, 0.3936], ["O", 0.0068, 0.2328, 0.6065], ["O", 0.9757, 0.8918, 0.8883], ["O", 0.4031, 0.0462, 0.1114], ["O", 0.1026, 0.6276, 0.4963], ["O", 0.5988, 0.5651, 0.174], ["O", 0.9108, 0.5894, 0.0641], ["O", 0.0143, 0.369, 0.048], ["Hf", 0.5902, 0.2935, 0.6002], ["O", 0.799, 0.5781, 0.6596], ["O", 0.4897, 0.8851, 0.6145], ["B", 0.5937, 0.9695, 0.9234], ["B", 0.2287, 0.312, 0.5514], ["B", 0.1472, 0.0863, 0.7527], ["O", 0.056, 0.5062, 0.2782], ["O", 0.3529, 0.5775, 0.4644], ["O", 0.8672, 0.7968, 0.0379], ["O", 0.7457, 0.2436, 0.5688], ["O", 0.5562, 0.3191, 0.0763], ["O", 0.3839, 0.5226, 0.7739], ["B", 0.9339, 0.7952, 0.9376], ["Hf", 0.69, 0.8295, 0.0668], ["B", 0.748, 0.9063, 0.2962], ["Hf", 0.1982, 0.5397, 0.3629], ["O", 0.7974, 0.3093, 0.1374], ["O", 0.9137, 0.4927, 0.8845], ["O", 0.9593, 0.7304, 0.2124], ["Hf", 0.4281, 0.9994, 0.721], ["O", 0.39, 0.8434, 0.1409], ["O", 0.9165, 0.2855, 0.2953], ["O", 0.5368, 0.6885, 0.5609], ["O", 0.3292, 0.7232, 0.9173], ["O", 0.9505, 0.6909, 0.8897], ["O", 0.8456, 0.671, 0.4553], ["B", 0.3107, 0.3324, 0.0109], ["B", 0.3331, 0.0898, 0.198], ["B", 0.1769, 0.7037, 0.553], ["Hf", 0.3085, 0.5086, 0.6242], ["O", 0.5233, 0.1958, 0.4789], ["O", 0.2776, 0.3887, 0.3134], ["O", 0.9217, 0.09, 0.4213], ["O", 0.7473, 0.8346, 0.3889], ["O", 0.5287, 0.4098, 0.3396], ["O", 0.3784, 0.1709, 0.2659], ["O", 0.5181, 0.7445, 0.756], ["B", 0.0813, 0.8937, 0.8363], ["B", 0.5467, 0.6147, 0.0818], ["O", 0.7736, 0.4989, 0.2415], ["O", 0.4018, 0.3234, 0.9386], ["B", 0.1418, 0.0187, 0.2796], ["Hf", 0.526, 0.5486, 0.4602], ["B", 0.6975, 0.532, 0.66], ["Hf", 0.8892, 0.2486, 0.484], ["O", 0.0835, 0.176, 0.7844], ["O", 0.1224, 0.7725, 0.3197], ["O", 0.5592, 0.451, 0.923], ["O", 0.0162, 0.5157, 0.7044]]}, "structure_after_r2scan": {"lattice_angstrom": [[11.551, -0.321, -0.082], [-0.321, 11.257, -0.378], [-0.082, -0.378, 11.765]], "sites_fractional": [["Hf", 0.9391, 0.5733, 0.5577], ["B", 0.7133, 0.6094, 0.2424], ["B", 0.5308, 0.7857, 0.6563], ["B", 0.2495, 0.3407, 0.1968], ["B", 0.2861, 0.8134, 0.8746], ["O", 0.437, 0.1937, 0.6842], ["O", 0.3286, 0.3653, 0.1139], ["O", 0.4471, 0.5872, 0.0448], ["B", 0.8847, 0.7047, 0.1331], ["O", 0.1973, 0.8248, 0.5072], ["O", 0.9661, 0.3246, 0.7703], ["O", 0.2557, 0.2188, 0.4775], ["B", 0.3216, 0.2094, 0.6895], ["O", 0.6287, 0.3253, 0.7624], ["O", 0.1962, 0.2892, 0.9674], ["O", 0.2598, 0.3073, 0.6655], ["O", 0.5579, 0.0456, 0.8637], ["O", 0.62, 0.8761, 0.2431], ["O", 0.3127, 0.6105, 0.2415], ["B", 0.085, 0.7294, 0.2124], ["O", 0.1694, 0.8129, 0.8931], ["B", 0.8113, 0.2637, 0.2356], ["B", 0.7618, 0.7307, 0.4184], ["B", 0.9218, 0.5895, 0.9437], ["O", 0.8046, 0.9559, 0.2464], ["O", 0.8973, 0.4318, 0.4713], ["Hf", 0.9373, 0.4337, 0.1716], ["O", 0.2644, 0.1051, 0.7254], ["O", 0.2011, 0.0272, 0.1891], ["B", 0.1138, 0.3061, 0.0521], ["O", 0.1874, 0.4162, 0.5218], ["Hf", 0.6394, 0.376, 0.2107], ["B", 0.5063, 0.3551, 0.9773], ["O", 0.1474, 0.9553, 0.3679], ["O", 0.1463, 0.2835, 0.1632], ["O", 0.7712, 0.7052, 0.1862], ["O", 0.7185, 0.2507, 0.3059], ["Hf", 0.4904, 0.6311, 0.8658], ["O", 0.0052, 0.0096, 0.2359], ["Hf", 0.312, 0.6932, 0.1045], ["O", 0.1231, 0.9623, 0.7725], ["B", 0.6175, 0.4289, 0.8163], ["O", 0.3453, 0.9051, 0.8305], ["B", 0.9053, 0.0183, 0.2976], ["B", 0.9665, 0.4461, 0.7795], ["O", 0.2463, 0.6857, 0.647], ["O", 0.6422, 0.5409, 0.7744], ["O", 0.4401, 0.41, 0.5428], ["O", 0.5362, 0.931, 0.0315], ["B", 0.1616, 0.8436, 0.3982], ["B", 0.4318, 0.9416, 0.0882], ["O", 0.6465, 0.4798, 0.5745], ["O", 0.1421, 0.7132, 0.114], ["O", 0.7175, 0.9663, 0.9684], ["O", 0.6161, 0.6988, 0.0191], ["O", 0.6752, 0.6457, 0.3609], ["B", 0.0081, 0.2428, 0.6936], ["Hf", 0.3968, 0.2732, 0.39], ["O", 0.9947, 0.2392, 0.58], ["O", 0.9918, 0.9018, 0.9154], ["O", 0.3781, 0.045, 0.0897], ["O", 0.1085, 0.6297, 0.5002], ["O", 0.6027, 0.5677, 0.1766], ["O", 0.9028, 0.5898, 0.0626], ["O", 0.0144, 0.3575, 0.0378], ["Hf", 0.5835, 0.2959, 0.5936], ["O", 0.8045, 0.5979, 0.6663], ["O", 0.5011, 0.8999, 0.6362], ["B", 0.6062, 0.9893, 0.948], ["B", 0.2217, 0.3066, 0.5479], ["B", 0.1454, 0.076, 0.7459], ["O", 0.0664, 0.5083, 0.2616], ["O", 0.3569, 0.5869, 0.4678], ["O", 0.8745, 0.8048, 0.0537], ["O", 0.7357, 0.2443, 0.5557], ["O", 0.5523, 0.3185, 0.0718], ["O", 0.3934, 0.5275, 0.7657], ["B", 0.94, 0.8029, 0.9551], ["Hf", 0.6998, 0.8527, 0.0941], ["B", 0.7167, 0.8968, 0.3091], ["Hf", 0.2081, 0.5474, 0.3566], ["O", 0.7887, 0.3019, 0.1295], ["O", 0.9136, 0.4868, 0.8804], ["O", 0.9692, 0.731, 0.2194], ["Hf", 0.4386, 0.0139, 0.7457], ["O", 0.39, 0.8468, 0.1432], ["O", 0.9209, 0.2887, 0.2792], ["O", 0.5497, 0.7001, 0.5717], ["O", 0.3424, 0.7219, 0.9211], ["O", 0.9484, 0.6954, 0.8977], ["O", 0.8535, 0.6928, 0.4692], ["B", 0.3074, 0.3197, 0.0037], ["B", 0.3102, 0.0786, 0.1825], ["B", 0.1851, 0.7164, 0.5559], ["Hf", 0.3064, 0.5193, 0.6212], ["O", 0.5111, 0.1918, 0.4672], ["O", 0.2708, 0.3843, 0.3063], ["O", 0.893, 0.0854, 0.3921], ["O", 0.7444, 0.8496, 0.4082], ["O", 0.5285, 0.4089, 0.3386], ["O", 0.3565, 0.1649, 0.2556], ["O", 0.5375, 0.758, 0.7689], ["B", 0.0948, 0.894, 0.8591], ["B", 0.5572, 0.6175, 0.0844], ["O", 0.7772, 0.5033, 0.2408], ["O", 0.3991, 0.3152, 0.932], ["B", 0.1179, 0.0013, 0.2662], ["Hf", 0.5302, 0.5553, 0.4635], ["B", 0.7018, 0.5444, 0.6675], ["Hf", 0.872, 0.2529, 0.4624], ["O", 0.0655, 0.1541, 0.7421], ["O", 0.1482, 0.7472, 0.3179], ["O", 0.5665, 0.4471, 0.9216], ["O", 0.0142, 0.516, 0.702]]}, "notes_on_the_results": {"known_limit": "Against 12 measured cases on GaN and SiC, ten of this method's conduction edges were within about 0.8 eV, as often high as low. MgO's was about 3 eV too low, and that of an oxide of Al and Ti 1.5 eV too high. So a change in the barrier for electrons between insulators was no better than predicting none. "}, "run_times": ["r²SCAN and HSE06 on the channel's crystal in our DFT code (4 atoms): 11 s on 16 vCPUs (Intel Xeon).", "melt, quench and vibrations of the glass with PET-MAD, 6 runs (114 atoms): 2,106 to 2,471 s each on 4 vCPUs (AMD EPYC).", "r²SCAN relaxation of the glass in our DFT code, 6 runs (114 atoms): 298 to 547 s each on 16 vCPUs (AMD EPYC).", "levels of the glass in our DFT code, once with HSE06 and twice with dielectric-dependent PBE0, 6 runs (114 atoms): 301 to 802 s each on 16 vCPUs (AMD EPYC, Intel Xeon).", "melt and quench of the insulator on the channel with PET-MAD, 10 runs (299 atoms): 786 to 2,031 s each on 16 vCPUs (AMD EPYC, Intel Xeon).", "r²SCAN relaxation of the stack in our DFT code, 10 runs (389 atoms): 421 to 1,405 s each on 16 vCPUs (AMD EPYC, Intel Xeon)."]}